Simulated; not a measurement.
{"formula": "Zn4TeSe3", "space_group": "P-43m", "property": "point defect", "of": {"defect": "Te on Zn's site"}, "method": {"name": "HSE06 supercell at one k-point, with the atoms relaxed from where r²SCAN+rVV10 left them after a search in PBEsol, and corrected for its size, with r²SCAN+rVV10's changes of energy in a larger supercell of 96 atoms", "program": "VASP 6.6.1, with our DFT code for the band gap and the permittivities, and pydefect 0.10.1 for the correction", "known_error": "This sort of defect wasn't checked systematically, but donors' levels deeper than 0.1 eV were 0.3 eV from measured ones on average, and anion vacancies' 0.5 eV; those tests had no larger supercell and no relaxation in the hybrid."}, "notes": ["Charges from +4 to −2 were calculated, in a supercell of 48 atoms whose images lie 10.0 Å apart. There, at one mean-value k-point, away from Γ, VASP relaxed 27 defect structures with PBEsol, and then, with r²SCAN+rVV10, the best at each charge that the defect held. A relaxation stops, often at its first step in the second functional, once it is predicted to gain under 4 meV more in the first or 8 meV in the second, and that gain is counted. One that runs out of steps may have up to 50 meV left. The size correction (after Kumagai and Oba) uses a static permittivity of 9.7.", "Only the nearest neighbours are listed, so longer bonds may be left out.", "The remaining notes are on the crystal's structure and ground state.", "The gap in r²SCAN+rVV10 is typically 20 to 30% too narrow, by our tests.", "With spin–orbit coupling a gap in r²SCAN+rVV10 is usually too narrow, so it needn't be nearer the real one than the gap without."], "caution": "Some of these results are doubtful; see the notes after them.", "structure": {"cell": {"a": 5.754}, "sites": [["Zn", "4e", 0.2591, 0.2591, 0.2591], ["Te", "1a", 0, 0, 0], ["Se", "3c", 0, 0.5, 0.5]], "relaxed_in": "r²SCAN+rVV10", "starting_structure": "an ordered model of a disordered alloy, made by putting other elements into a structure from the Materials Project or the Crystallography Open Database and relaxing it with the learned potential PET-OMat"}, "values": {"host_band_gap_eV": 2.13, "stable_charges": [2, 1, 0, -1, -2], "transition_levels": [{"charges": "+2/+1", "above_valence_band_eV": 0.41, "below_conduction_band_eV": 1.72}, {"charges": "+1/0", "above_valence_band_eV": 0.71, "below_conduction_band_eV": 1.42}, {"charges": "0/-1", "above_valence_band_eV": 1.8, "below_conduction_band_eV": 0.33}, {"charges": "-1/-2", "above_valence_band_eV": 1.86, "below_conduction_band_eV": 0.27}], "capture_of_a_carrier": {"charge_before": 1, "captures": "electron", "zero_phonon_line_eV": 1.42, "relaxation_energy_eV": 0.49, "mean_phonon_energy_meV": 19, "huang_rhys_factor": 26.1, "classical_barrier_to_nonradiative_capture_eV": 0.43, "emission_peak_if_radiative_eV": 0.92, "emission_width_at_300_K_eV": 0.38}}, "ground_state": {"method": "r²SCAN+rVV10", "program": "our DFT code", "energy_above_hull_meV_per_atom": 20, "magnetic_order": "none"}, "notes_on_the_results": {"notes": ["VASP then relaxed the perfect cell and seven of the defect's structures in HSE06, on the same lattice but without dispersion forces. The perfect cell's atoms hardly moved. The valence-band top is the perfect cell's highest level, moved by r²SCAN's step from its k-point to the true top, and the gap of 2.1 eV is HSE06's by our DFT code. These values leave out spin–orbit coupling, which narrows the ground state's gap by 0.17 eV.", "With r²SCAN+rVV10, VASP also relaxed the states that are stable or nearly so in a larger supercell, of 96 atoms whose images lie 14.1 Å apart, and corrected them likewise. That changed their energies by −0.07 eV at +2, −0.05 eV at +1, −0.05 eV at 0, +0.03 eV at −1 and +0.17 eV at −2. HSE06 wasn't run in that cell, and its energies at those charges are given the same changes. A still larger cell might move a level by up to as much again, either way.", "As the Fermi level rises through the gap, the defect's charge goes from +2 to +1, then 0, then −1, then −2. (+2/+1) lies 0.41 eV above the valence-band top and 1.72 eV below the conduction-band bottom. (+1/0) lies 0.71 eV above the valence-band top and 1.42 eV below the conduction-band bottom. (0/−1) lies 1.80 eV above the valence-band top and 0.33 eV below the conduction-band bottom. (−1/−2) lies 1.86 eV above the valence-band top and 0.27 eV below the conduction-band bottom.", "Counting from the valence-band top, the study from r²SCAN+rVV10's energies, in the same gap, has (+2/+1) at 0.38 eV; (+1/0) at 0.73 eV; (0/−1) at 1.62 eV; (−1/−2) at 1.81 eV.", "At a charge of +2, it has 3 Se at 2.71 Å and 1 Te at 2.75 Å, where Zn had 3 Se at 2.46 Å and 1 Te at 2.58 Å. At a charge of +1, with one unpaired electron and 82% of the atoms' spin on one Te and one Se, it has 3 Se at 2.71 to 3.10 Å and 1 Te at 2.79 Å, where Zn had 3 Se at 2.46 Å and 1 Te at 2.58 Å, and lies 0.6 Å off the site. At a charge of 0, it has 2 Se at 2.71 Å and 1 Te at 2.78 Å, where Zn had 3 Se at 2.46 Å and 1 Te at 2.58 Å (of which 1 Se is now 3.43 Å away), and lies 0.9 Å off the site. At a charge of −1, with one unpaired electron and 58% of the atoms' spin on one Te, it has 3 Se at 2.53 to 3.07 Å and 1 Zn at 2.66 Å, where Zn had 3 Se at 2.46 Å and 1 Te at 2.58 Å (of which 1 Te is now 3.46 Å away), and lies 1.4 Å off the site, and one Se atom has moved 1.2 Å away from the defect's site. At a charge of −2, it has 1 Se at 2.51 Å and 1 Zn at 2.55 Å, where Zn had 3 Se at 2.46 Å and 1 Te at 2.58 Å (of which 1 Te is now 3.49 Å away and 2 Se are now 3.14 to 3.38 Å away), and lies 1.6 Å off the site, and one Se atom has moved 1.4 Å away from the defect's site.", "The defect's own relaxation in HSE06 gained 0.13 eV at +4, 0.03 eV at +3, 0.03 eV at +2, 0.02 eV at +1, 0.01 eV at 0, 0.03 eV at −1 and 0.03 eV at −2.", "At a charge of +1 the defect can capture an electron from the conduction-band bottom, which frees 1.42 eV. The atoms then move, by 4.7 amu^½ Å in mass-weighted distance, and give 0.49 eV to phonons, so the emission peaks at 0.92 eV. Of that relaxation, 0.09 eV is the correction for the cell's size, mostly for the ions' polarisation beyond it. The motion and its forces are only those within the cell. By the forces that set off that motion, the phonons' mean energy is 19 meV, and so the Huang–Rhys factor is 26. That makes the band 0.23 eV wide at half its height in the cold, and 0.38 eV at 300 K. The two states' parabolas cross 0.43 eV up, which is the classical barrier to capture without light. Any error in HSE06's gap passes into these energies. Stiff modes rule the phonons' mean energy, so the Huang–Rhys factor is a lower bound. In our one test, HSE06 put the emission of C in GaN 0.6 eV too low.", "That near the conduction-band bottom, and at so high a charge, (−1/−2) may not lie in the gap at all, given the error of the correction for the cell's size.", "The charge −1 is stable by only 0.03 eV, which is within this method's error, so it may not be stable at all."]}, "run_times": {"this_property": ["Our DFT code, r²SCAN single point, 2 runs (8 atoms): 8 s (54 k-points) and 8 s (256 k-points) on 4 vCPUs (AMD EPYC).", "Our DFT code, r²SCAN single point with band energies, 3 runs (8 atoms): from 7 s (54 k-points, bands at 3 k-points) to 10 s (54 k-points, bands at 36 k-points) on 4 vCPUs (AMD EPYC), summing to 25 s.", "Our DFT code, HSE06 single point (8 atoms, 54 k-points): 17 s on 16 vCPUs (AMD EPYC).", "Our DFT code, r²SCAN DFPT Γ-point phonons, permittivity and Born charges with their ground state (8 atoms, 5×5×5 k-mesh, 7×7×7 k-mesh for the density and further k-points of its own for the field's response): 40 s on 16 vCPUs (AMD EPYC).", "pydefect, finite-size charge corrections, 37 runs: 1 to 4 s each on 4 vCPUs, summing to 86 s.", "Its runs, timed or not, include those on the perfect crystal, and the semilocal search for the defect's structures."]}}